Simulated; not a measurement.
{"material": "amorphous Sr₀.₆Sm₀.₄O₁.₂ on GaN", "family": "amorphous insulators on GaN and silicon carbide", "design": {"channel": "GaN", "host": "Sr", "guest": "Sm", "share": 0.4, "nitrogen": 0}, "what": "one periodic stack of amorphous Sr₀.₆Sm₀.₄O₁.₂ and GaN(0001), with two interfaces", "formula": "Ga120Sm18Sr27H18N120O63", "method": "Quenched from the melt with the learned potential PET-MAD, and partly relaxed in r²SCAN (our DFT code) with the channel's inner planes held. The barriers use this stack's line-up, HSE06 edges for the channel, and dielectric-dependent PBE0 edges for the vibrating glass. The channel is two mirrored halves, whose backs are capped with hydrogen and face each other across a gap.", "check_against_measurements": {"summary": "Barriers for holes were compared with 18 photoemission values from three groups, mostly of simple oxides on GaN. A change of insulator within one group's values was 0.63 eV off, against 1.03 eV for predicting no change, but among the metal oxides alone it was hardly better than predicting no change. Barriers for electrons failed the same check (1.6 eV off, no better than no change), and oxynitrides, the interface's own dipole and the other properties are unchecked.", "properties": {"barrier for holes": {"bar": "missed, with an error in a change of 0.63 eV, where 0.5 was allowed and predicting no change gives 1.03", "least_change_taken_as_resolved": "0.65 eV"}}, "failed": {"barrier for electrons": "an error in a change of 1.63 eV, against a bar of 0.50 and 1.60 for predicting no change"}}, "known_limit": "Against 12 measured cases on GaN and SiC, ten of this method's conduction edges were within about 0.8 eV, as often high as low. MgO's was about 3 eV too low, and that of an oxide of Al and Ti 1.5 eV too high. So a change in the barrier for electrons between insulators was no better than predicting none. Where our DFT code holds a lanthanide's 4f shell in the core, it uses pslibrary's PAW files with an added f projector. That projector was set by agreement with VASP, so a repeat in VASP isn't wholly independent.", "caveats": ["The learned potential treated Sm as Y. DFT has Sm with its 4f shell in the core, so the edges leave out any 4f levels.", "By our own rule, a cell is partly crystallised if its cations' strongest Bragg peak is over half a perfect crystal's. Glassy ones have 0.15 to 0.4 of it, and some lie between.", "The hybrid's gaps of these glasses can miss those of real films by about 2 eV either way. Silica's is 9.9 eV against a measured 8.9 (Afanas'ev and Stesmans, 2000), and MgO's barriers on GaN are 2.3 eV for holes and 0.1 for electrons, against a measured 1.2 and 2.8 (Supardan and colleagues, 2019)."], "quench_ps": 13.8, "partly_crystallised": false, "strongest_bragg_peak_of_the_cations": 0.295, "barriers_ev": {"electrons": 0.915, "holes": 0.56}, "r2scan_gap_at_one_k_point_ev": 2.027, "largest_force_left_ev_angstrom": 0.182, "structure_from_learned_potential": {"lattice_angstrom": [[9.567, 5.524, 0.0], [-9.567, 5.524, 0.0], [0.0, 0.0, 49.387]], "sites_fractional": [["Ga", 0.0066, 0.5057, 0.5696], ["Ga", 0.162, 0.8413, 0.5708], ["Ga", 0.9994, 0.0078, 0.5669], ["Ga", 0.1638, 0.3315, 0.5704], ["Ga", 0.3381, 0.6651, 0.5722], ["Ga", 0.3484, 0.1748, 0.5684], ["Ga", 0.4977, 0.4976, 0.5588], ["Ga", 0.6686, 0.8339, 0.5718], ["Ga", 0.4928, 0.9936, 0.5706], ["Ga", 0.6753, 0.3316, 0.5693], ["Ga", 0.8248, 0.6555, 0.5669], ["Ga", 0.8302, 0.1663, 0.5607], ["N", 0.1742, 0.6754, 0.5575], ["N", 0.332, 0.0009, 0.5558], ["N", 0.1744, 0.1708, 0.556], ["N", 0.3286, 0.4968, 0.5551], ["N", 0.5018, 0.8311, 0.5573], ["N", 0.513, 0.3382, 0.5535], ["N", 0.6642, 0.6686, 0.5546], ["N", 0.8276, 0.9976, 0.554], ["N", 0.6593, 0.1594, 0.5547], ["N", 0.8382, 0.4977, 0.5546], ["N", 0.9908, 0.8316, 0.5557], ["N", 0.0002, 0.3343, 0.5554], ["Ga", 0.1686, 0.6692, 0.5171], ["Ga", 0.3328, 0.9992, 0.5163], ["Ga", 0.1684, 0.1678, 0.5161], ["Ga", 0.33, 0.5003, 0.515], ["Ga", 0.5003, 0.833, 0.5172], ["Ga", 0.5015, 0.3314, 0.5142], ["Ga", 0.6689, 0.6699, 0.5147], ["Ga", 0.8321, 0.9976, 0.5146], ["Ga", 0.6633, 0.1652, 0.5149], ["Ga", 0.8341, 0.4992, 0.5155], ["Ga", 0.9998, 0.8331, 0.516], ["Ga", 0.0019, 0.3355, 0.5152], ["N", 0.0, 0.5, 0.5026], ["N", 0.1667, 0.8333, 0.5026], ["N", 0.0, 0.0, 0.5026], ["N", 0.1667, 0.3333, 0.5026], ["N", 0.3333, 0.6667, 0.5026], ["N", 0.3333, 0.1667, 0.5026], ["N", 0.5, 0.5, 0.5026], ["N", 0.6667, 0.8333, 0.5026], ["N", 0.5, 0.0, 0.5026], ["N", 0.6667, 0.3333, 0.5026], ["N", 0.8333, 0.6667, 0.5026], ["N", 0.8333, 0.1667, 0.5026], ["Ga", 0.0, 0.5, 0.4629], ["Ga", 0.1667, 0.8333, 0.4629], ["Ga", 0.0, 0.0, 0.4629], ["Ga", 0.1667, 0.3333, 0.4629], ["Ga", 0.3333, 0.6667, 0.4629], ["Ga", 0.3333, 0.1667, 0.4629], ["Ga", 0.5, 0.5, 0.4629], ["Ga", 0.6667, 0.8333, 0.4629], ["Ga", 0.5, 0.0, 0.4629], ["Ga", 0.6667, 0.3333, 0.4629], ["Ga", 0.8333, 0.6667, 0.4629], ["Ga", 0.8333, 0.1667, 0.4629], ["N", 0.1667, 0.6667, 0.45], ["N", 0.3333, 1.0, 0.45], ["N", 0.1667, 0.1667, 0.45], ["N", 0.3333, 0.5, 0.45], ["N", 0.5, 0.8333, 0.45], ["N", 0.5, 0.3333, 0.45], ["N", 0.6667, 0.6667, 0.45], ["N", 0.8333, 1.0, 0.45], ["N", 0.6667, 0.1667, 0.45], ["N", 0.8333, 0.5, 0.45], ["N", 0.0, 0.8333, 0.45], ["N", 1.0, 0.3333, 0.45], ["Ga", 0.1667, 0.6667, 0.4103], ["Ga", 0.3333, 1.0, 0.4103], ["Ga", 0.1667, 0.1667, 0.4103], ["Ga", 0.3333, 0.5, 0.4103], ["Ga", 0.5, 0.8333, 0.4103], ["Ga", 0.5, 0.3333, 0.4103], ["Ga", 0.6667, 0.6667, 0.4103], ["Ga", 0.8333, 1.0, 0.4103], ["Ga", 0.6667, 0.1667, 0.4103], ["Ga", 0.8333, 0.5, 0.4103], ["Ga", 0.0, 0.8333, 0.4103], ["Ga", 1.0, 0.3333, 0.4103], ["N", 0.0, 0.5, 0.3974], ["N", 0.1667, 0.8333, 0.3974], ["N", 0.0, 0.0, 0.3974], ["N", 0.1667, 0.3333, 0.3974], ["N", 0.3333, 0.6667, 0.3974], ["N", 0.3333, 0.1667, 0.3974], ["N", 0.5, 0.5, 0.3974], ["N", 0.6667, 0.8333, 0.3974], ["N", 0.5, 0.0, 0.3974], ["N", 0.6667, 0.3333, 0.3974], ["N", 0.8333, 0.6667, 0.3974], ["N", 0.8333, 0.1667, 0.3974], ["Ga", 0.0, 0.5, 0.3578], ["Ga", 0.1667, 0.8333, 0.3578], ["Ga", 0.0, 0.0, 0.3578], ["Ga", 0.1667, 0.3333, 0.3578], ["Ga", 0.3333, 0.6667, 0.3578], ["Ga", 0.3333, 0.1667, 0.3578], ["Ga", 0.5, 0.5, 0.3578], ["Ga", 0.6667, 0.8333, 0.3578], ["Ga", 0.5, 0.0, 0.3578], ["Ga", 0.6667, 0.3333, 0.3578], ["Ga", 0.8333, 0.6667, 0.3578], ["Ga", 0.8333, 0.1667, 0.3578], ["N", 0.1667, 0.6667, 0.3448], ["N", 0.3333, 1.0, 0.3448], ["N", 0.1667, 0.1667, 0.3448], ["N", 0.3333, 0.5, 0.3448], ["N", 0.5, 0.8333, 0.3448], ["N", 0.5, 0.3333, 0.3448], ["N", 0.6667, 0.6667, 0.3448], ["N", 0.8333, 1.0, 0.3448], ["N", 0.6667, 0.1667, 0.3448], ["N", 0.8333, 0.5, 0.3448], ["N", 0.0, 0.8333, 0.3448], ["N", 1.0, 0.3333, 0.3448], ["H", 0.3333, 1.0, 0.3241], ["H", 0.1667, 0.1667, 0.3241], ["H", 0.3333, 0.5, 0.3241], ["H", 0.5, 0.8333, 0.3241], ["H", 0.6667, 0.6667, 0.3241], ["H", 0.6667, 0.1667, 0.3241], ["H", 0.8333, 0.5, 0.3241], ["H", 0.0, 0.8333, 0.3241], ["H", 1.0, 0.3333, 0.3241], ["Ga", 0.9992, 0.4985, 0.0064], ["Ga", 0.1738, 0.8478, 0.9986], ["Ga", 0.9884, 0.9935, 0.9975], ["Ga", 0.1785, 0.3333, 0.9968], ["Ga", 0.326, 0.6633, 0.9987], ["Ga", 0.3352, 0.1667, 0.0081], ["Ga", 0.5096, 0.5127, 0.9987], ["Ga", 0.6713, 0.8365, 0.0063], ["Ga", 0.5154, 0.0022, 0.998], ["Ga", 0.6614, 0.3303, 0.9966], ["Ga", 0.8445, 0.6674, 0.9972], ["Ga", 0.8392, 0.1858, 0.9972], ["N", 0.1645, 0.6735, 0.0127], ["N", 0.3472, 0.0038, 0.0135], ["N", 0.1614, 0.1594, 0.0121], ["N", 0.3379, 0.5032, 0.0122], ["N", 0.4975, 0.828, 0.0127], ["N", 0.5007, 0.3404, 0.0128], ["N", 0.6806, 0.673, 0.0133], ["N", 0.8328, 0.0127, 0.0125], ["N", 0.669, 0.172, 0.0127], ["N", 0.8285, 0.4944, 0.0126], ["N", 0.0028, 0.836, 0.0125], ["N", 0.0142, 0.3378, 0.0129], ["Ga", 0.1678, 0.669, 0.0529], ["Ga", 0.3352, 0.9982, 0.0532], ["Ga", 0.1635, 0.1658, 0.0526], ["Ga", 0.3337, 0.5001, 0.0517], ["Ga", 0.4982, 0.8327, 0.0528], ["Ga", 0.5028, 0.3366, 0.0529], ["Ga", 0.6687, 0.6661, 0.053], ["Ga", 0.8351, 0.0037, 0.0526], ["Ga", 0.667, 0.1676, 0.0518], ["Ga", 0.8307, 0.4992, 0.0526], ["Ga", 0.0, 0.8334, 0.0518], ["Ga", 0.0017, 0.3319, 0.0528], ["N", 0.0, 0.5, 0.0655], ["N", 0.1667, 0.8333, 0.0655], ["N", 0.0, 0.0, 0.0655], ["N", 0.1667, 0.3333, 0.0655], ["N", 0.3333, 0.6667, 0.0655], ["N", 0.3333, 0.1667, 0.0655], ["N", 0.5, 0.5, 0.0655], ["N", 0.6667, 0.8333, 0.0655], ["N", 0.5, 0.0, 0.0655], ["N", 0.6667, 0.3333, 0.0655], ["N", 0.8333, 0.6667, 0.0655], ["N", 0.8333, 0.1667, 0.0655], ["Ga", 0.0, 0.5, 0.1052], ["Ga", 0.1667, 0.8333, 0.1052], ["Ga", 0.0, 0.0, 0.1052], ["Ga", 0.1667, 0.3333, 0.1052], ["Ga", 0.3333, 0.6667, 0.1052], ["Ga", 0.3333, 0.1667, 0.1052], ["Ga", 0.5, 0.5, 0.1052], ["Ga", 0.6667, 0.8333, 0.1052], ["Ga", 0.5, 0.0, 0.1052], ["Ga", 0.6667, 0.3333, 0.1052], ["Ga", 0.8333, 0.6667, 0.1052], ["Ga", 0.8333, 0.1667, 0.1052], ["N", 0.1667, 0.6667, 0.1181], ["N", 0.3333, 1.0, 0.1181], ["N", 0.1667, 0.1667, 0.1181], ["N", 0.3333, 0.5, 0.1181], ["N", 0.5, 0.8333, 0.1181], ["N", 0.5, 0.3333, 0.1181], ["N", 0.6667, 0.6667, 0.1181], ["N", 0.8333, 1.0, 0.1181], ["N", 0.6667, 0.1667, 0.1181], ["N", 0.8333, 0.5, 0.1181], ["N", 0.0, 0.8333, 0.1181], ["N", 1.0, 0.3333, 0.1181], ["Ga", 0.1667, 0.6667, 0.1578], ["Ga", 0.3333, 1.0, 0.1578], ["Ga", 0.1667, 0.1667, 0.1578], ["Ga", 0.3333, 0.5, 0.1578], ["Ga", 0.5, 0.8333, 0.1578], ["Ga", 0.5, 0.3333, 0.1578], ["Ga", 0.6667, 0.6667, 0.1578], ["Ga", 0.8333, 1.0, 0.1578], ["Ga", 0.6667, 0.1667, 0.1578], ["Ga", 0.8333, 0.5, 0.1578], ["Ga", 0.0, 0.8333, 0.1578], ["Ga", 1.0, 0.3333, 0.1578], ["N", 0.0, 0.5, 0.1707], ["N", 0.1667, 0.8333, 0.1707], ["N", 0.0, 0.0, 0.1707], ["N", 0.1667, 0.3333, 0.1707], ["N", 0.3333, 0.6667, 0.1707], ["N", 0.3333, 0.1667, 0.1707], ["N", 0.5, 0.5, 0.1707], ["N", 0.6667, 0.8333, 0.1707], ["N", 0.5, 0.0, 0.1707], ["N", 0.6667, 0.3333, 0.1707], ["N", 0.8333, 0.6667, 0.1707], ["N", 0.8333, 0.1667, 0.1707], ["Ga", 0.0, 0.5, 0.2104], ["Ga", 0.1667, 0.8333, 0.2104], ["Ga", 0.0, 0.0, 0.2104], ["Ga", 0.1667, 0.3333, 0.2104], ["Ga", 0.3333, 0.6667, 0.2104], ["Ga", 0.3333, 0.1667, 0.2104], ["Ga", 0.5, 0.5, 0.2104], ["Ga", 0.6667, 0.8333, 0.2104], ["Ga", 0.5, 0.0, 0.2104], ["Ga", 0.6667, 0.3333, 0.2104], ["Ga", 0.8333, 0.6667, 0.2104], ["Ga", 0.8333, 0.1667, 0.2104], ["N", 0.1667, 0.6667, 0.2233], ["N", 0.3333, 1.0, 0.2233], ["N", 0.1667, 0.1667, 0.2233], ["N", 0.3333, 0.5, 0.2233], ["N", 0.5, 0.8333, 0.2233], ["N", 0.5, 0.3333, 0.2233], ["N", 0.6667, 0.6667, 0.2233], ["N", 0.8333, 1.0, 0.2233], ["N", 0.6667, 0.1667, 0.2233], ["N", 0.8333, 0.5, 0.2233], ["N", 0.0, 0.8333, 0.2233], ["N", 1.0, 0.3333, 0.2233], ["H", 0.3333, 1.0, 0.244], ["H", 0.1667, 0.1667, 0.244], ["H", 0.3333, 0.5, 0.244], ["H", 0.5, 0.8333, 0.244], ["H", 0.6667, 0.6667, 0.244], ["H", 0.6667, 0.1667, 0.244], ["H", 0.8333, 0.5, 0.244], ["H", 0.0, 0.8333, 0.244], ["H", 1.0, 0.3333, 0.244], ["O", 0.3416, 0.0864, 0.6594], ["Sr", 0.345, 0.1827, 0.9394], ["Sr", 0.5087, 0.8374, 0.6376], ["O", 0.1243, 0.0537, 0.9123], ["Sr", 0.1618, 0.1577, 0.6892], ["O", 0.1386, 0.7575, 0.9167], ["Sr", 0.9986, 0.8836, 0.8028], ["O", 0.2502, 0.7061, 0.6585], ["O", 0.2428, 0.394, 0.6682], ["O", 0.5556, 0.7692, 0.7641], ["O", 0.0106, 0.1103, 0.7867], ["Sr", 0.491, 0.6232, 0.8091], ["O", 0.1428, 0.572, 0.7237], ["O", 0.705, 0.9413, 0.8404], ["Sr", 0.0238, 0.5135, 0.9347], ["Sr", 0.4343, 0.3524, 0.8647], ["O", 0.7445, 0.4312, 0.769], ["Sr", 0.7691, 0.7815, 0.8594], ["Sr", 0.7214, 0.9012, 0.9315], ["Sm", 0.6291, 0.4697, 0.6938], ["Sr", 0.8243, 0.3267, 0.8682], ["O", 0.9032, 0.0839, 0.6958], ["Sm", 0.8499, 0.4911, 0.6311], ["O", 0.511, 0.9828, 0.7942], ["O", 0.1565, 0.3372, 0.6072], ["O", 0.9754, 0.037, 0.6024], ["Sm", 0.9079, 0.8331, 0.6207], ["O", 0.7799, 0.1231, 0.7462], ["O", 0.1739, 0.263, 0.8616], ["Sm", 0.3631, 0.5187, 0.9387], ["O", 0.4835, 0.4992, 0.7223], ["Sm", 0.9694, 0.1134, 0.7428], ["Sr", 0.8818, 0.8213, 0.6885], ["Sm", 0.3616, 0.6432, 0.8797], ["O", 0.5047, 0.5981, 0.8583], ["O", 0.464, 0.7436, 0.9167], ["Sm", 0.6836, 0.1979, 0.9334], ["O", 0.4417, 0.9294, 0.7317], ["Sr", 0.1081, 0.8651, 0.7396], ["O", 0.9619, 0.7019, 0.6514], ["Sr", 0.2017, 0.9223, 0.8796], ["O", 0.19, 0.4624, 0.9066], ["Sr", 0.1298, 0.6779, 0.8279], ["Sr", 0.7162, 0.639, 0.7557], ["O", 0.9165, 0.9414, 0.9635], ["Sm", 0.5388, 0.1788, 0.6327], ["O", 0.1525, 0.8537, 0.6933], ["O", 0.4101, 0.2299, 0.6033], ["O", 0.0274, 0.5198, 0.6062], ["Sr", 0.3637, 0.3098, 0.7554], ["Sm", 0.2819, 0.4919, 0.7084], ["Sm", 0.0756, 0.2206, 0.9001], ["O", 0.7523, 0.7045, 0.8043], ["O", 0.4531, 0.0613, 0.9162], ["Sm", 0.1748, 0.5023, 0.6349], ["O", 0.6457, 0.0812, 0.66], ["O", 0.7844, 0.6173, 0.6036], ["O", 0.7871, 0.4087, 0.9133], ["Sr", 0.736, 0.9655, 0.7935], ["O", 0.2093, 0.915, 0.9637], ["O", 0.8446, 0.5948, 0.7087], ["Sm", 0.3719, 0.8011, 0.7711], ["O", 0.6911, 0.8239, 0.609], ["O", 0.4599, 0.4094, 0.9148], ["O", 0.2584, 0.5977, 0.796], ["Sr", 0.0078, 0.5099, 0.7703], ["O", 0.1291, 0.8815, 0.6058], ["Sm", 0.3966, 0.0503, 0.7021], ["O", 0.2733, 0.1005, 0.7285], ["O", 0.6057, 0.313, 0.9609], ["O", 0.6479, 0.6756, 0.6698], ["Sr", 0.5336, 0.0091, 0.8434], ["Sm", 0.0443, 0.6184, 0.6899], ["Sr", 0.2019, 0.1654, 0.6248], ["O", 0.9604, 0.424, 0.6629], ["O", 0.7153, 0.3084, 0.6042], ["Sm", 0.3532, 0.8555, 0.9366], ["O", 0.3984, 0.3794, 0.8028], ["Sm", 0.6828, 0.5217, 0.9323], ["O", 0.8779, 0.6398, 0.9617], ["Sr", 0.7943, 0.2424, 0.6962], ["O", 0.845, 0.1549, 0.9059], ["O", 0.1284, 0.7685, 0.7807], ["Sr", 0.1556, 0.3175, 0.8153], ["Sr", 0.6088, 0.1803, 0.7595], ["O", 0.3244, 0.7946, 0.8598], ["O", 0.4761, 0.9864, 0.6076], ["O", 0.5517, 0.5707, 0.9635], ["Sr", 0.5589, 0.5547, 0.6281], ["O", 0.7956, 0.7417, 0.9133], ["O", 0.0161, 0.9867, 0.6535], ["Sr", 0.7142, 0.4543, 0.8149], ["O", 0.1684, 0.3018, 0.7301], ["O", 0.6355, 0.4003, 0.6523], ["Sm", 0.1897, 0.8625, 0.6479], ["O", 0.934, 0.4472, 0.8245], ["Sr", 0.6372, 0.8928, 0.7223], ["Sm", 0.0059, 0.8431, 0.936], ["O", 0.6034, 0.2671, 0.8502], ["O", 0.0236, 0.8215, 0.8463], ["O", 0.5584, 0.9874, 0.9624], ["O", 0.8933, 0.8825, 0.7402], ["O", 0.2242, 0.3249, 0.9616], ["O", 0.8561, 0.2713, 0.9646], ["Sr", 0.8777, 0.1126, 0.644], ["O", 0.5835, 0.2546, 0.7108], ["O", 0.2808, 0.6462, 0.9627], ["O", 0.3646, 0.6372, 0.6083]]}, "structure_after_r2scan": {"lattice_angstrom": [[9.567, 5.524, 0.0], [-9.567, 5.524, 0.0], [0.0, 0.0, 49.387]], "sites_fractional": [["Ga", 0.0069, 0.5049, 0.5696], ["Ga", 0.1615, 0.8376, 0.5698], ["Ga", 0.0015, 0.0094, 0.5668], ["Ga", 0.1651, 0.3314, 0.5696], ["Ga", 0.3398, 0.6651, 0.5723], ["Ga", 0.3457, 0.1722, 0.5685], ["Ga", 0.4981, 0.4976, 0.5604], ["Ga", 0.6689, 0.8353, 0.5715], ["Ga", 0.492, 0.9927, 0.5708], ["Ga", 0.6741, 0.3308, 0.5692], ["Ga", 0.8216, 0.6521, 0.5673], ["Ga", 0.8304, 0.1669, 0.5617], ["N", 0.1746, 0.6734, 0.5571], ["N", 0.3315, 0.9996, 0.5555], ["N", 0.1752, 0.171, 0.5552], ["N", 0.3301, 0.4976, 0.555], ["N", 0.502, 0.8314, 0.557], ["N", 0.5116, 0.3374, 0.554], ["N", 0.6638, 0.6685, 0.5548], ["N", 0.8295, 0.9993, 0.5541], ["N", 0.6592, 0.1587, 0.5547], ["N", 0.838, 0.4969, 0.5547], ["N", 0.9888, 0.8301, 0.5557], ["N", 0.0002, 0.3342, 0.5553], ["Ga", 0.1689, 0.6688, 0.5171], ["Ga", 0.333, 0.9993, 0.5163], ["Ga", 0.1686, 0.1678, 0.5159], ["Ga", 0.3308, 0.5004, 0.5153], ["Ga", 0.5002, 0.8331, 0.5172], ["Ga", 0.5015, 0.332, 0.5147], ["Ga", 0.6683, 0.6695, 0.515], ["Ga", 0.8321, 0.9981, 0.5149], ["Ga", 0.6634, 0.1649, 0.5152], ["Ga", 0.8343, 0.4994, 0.5157], ["Ga", 0.999, 0.8327, 0.5162], ["Ga", 0.0015, 0.3353, 0.5153], ["N", 0.0, 0.5, 0.5026], ["N", 0.1667, 0.8333, 0.5026], ["N", 0.0, 0.0, 0.5026], ["N", 0.1667, 0.3333, 0.5026], ["N", 0.3333, 0.6667, 0.5026], ["N", 0.3333, 0.1667, 0.5026], ["N", 0.5, 0.5, 0.5026], ["N", 0.6667, 0.8333, 0.5026], ["N", 0.5, 0.0, 0.5026], ["N", 0.6667, 0.3333, 0.5026], ["N", 0.8333, 0.6667, 0.5026], ["N", 0.8333, 0.1667, 0.5026], ["Ga", 0.0, 0.5, 0.4629], ["Ga", 0.1667, 0.8333, 0.4629], ["Ga", 0.0, 0.0, 0.4629], ["Ga", 0.1667, 0.3333, 0.4629], ["Ga", 0.3333, 0.6667, 0.4629], ["Ga", 0.3333, 0.1667, 0.4629], ["Ga", 0.5, 0.5, 0.4629], ["Ga", 0.6667, 0.8333, 0.4629], ["Ga", 0.5, 0.0, 0.4629], ["Ga", 0.6667, 0.3333, 0.4629], ["Ga", 0.8333, 0.6667, 0.4629], ["Ga", 0.8333, 0.1667, 0.4629], ["N", 0.1667, 0.6667, 0.45], ["N", 0.3333, 1.0, 0.45], ["N", 0.1667, 0.1667, 0.45], ["N", 0.3333, 0.5, 0.45], ["N", 0.5, 0.8333, 0.45], ["N", 0.5, 0.3333, 0.45], ["N", 0.6667, 0.6667, 0.45], ["N", 0.8333, 1.0, 0.45], ["N", 0.6667, 0.1667, 0.45], ["N", 0.8333, 0.5, 0.45], ["N", 0.0, 0.8333, 0.45], ["N", 1.0, 0.3333, 0.45], ["Ga", 0.1667, 0.6667, 0.4103], ["Ga", 0.3333, 1.0, 0.4103], ["Ga", 0.1667, 0.1667, 0.4103], ["Ga", 0.3333, 0.5, 0.4103], ["Ga", 0.5, 0.8333, 0.4103], ["Ga", 0.5, 0.3333, 0.4103], ["Ga", 0.6667, 0.6667, 0.4103], ["Ga", 0.8333, 1.0, 0.4103], ["Ga", 0.6667, 0.1667, 0.4103], ["Ga", 0.8333, 0.5, 0.4103], ["Ga", 0.0, 0.8333, 0.4103], ["Ga", 1.0, 0.3333, 0.4103], ["N", 0.0, 0.5, 0.3974], ["N", 0.1667, 0.8333, 0.3974], ["N", 0.0, 0.0, 0.3974], ["N", 0.1667, 0.3333, 0.3974], ["N", 0.3333, 0.6667, 0.3974], ["N", 0.3333, 0.1667, 0.3974], ["N", 0.5, 0.5, 0.3974], ["N", 0.6667, 0.8333, 0.3974], ["N", 0.5, 0.0, 0.3974], ["N", 0.6667, 0.3333, 0.3974], ["N", 0.8333, 0.6667, 0.3974], ["N", 0.8333, 0.1667, 0.3974], ["Ga", 0.0, 0.5, 0.3578], ["Ga", 0.1667, 0.8333, 0.3578], ["Ga", 0.0, 0.0, 0.3578], ["Ga", 0.1667, 0.3333, 0.3578], ["Ga", 0.3333, 0.6667, 0.3578], ["Ga", 0.3333, 0.1667, 0.3578], ["Ga", 0.5, 0.5, 0.3578], ["Ga", 0.6667, 0.8333, 0.3578], ["Ga", 0.5, 0.0, 0.3578], ["Ga", 0.6667, 0.3333, 0.3578], ["Ga", 0.8333, 0.6667, 0.3578], ["Ga", 0.8333, 0.1667, 0.3578], ["N", 0.1667, 0.6667, 0.3448], ["N", 0.3333, 1.0, 0.3448], ["N", 0.1667, 0.1667, 0.3448], ["N", 0.3333, 0.5, 0.3448], ["N", 0.5, 0.8333, 0.3448], ["N", 0.5, 0.3333, 0.3448], ["N", 0.6667, 0.6667, 0.3448], ["N", 0.8333, 1.0, 0.3448], ["N", 0.6667, 0.1667, 0.3448], ["N", 0.8333, 0.5, 0.3448], ["N", 0.0, 0.8333, 0.3448], ["N", 1.0, 0.3333, 0.3448], ["H", 0.3333, 1.0, 0.3241], ["H", 0.1667, 0.1667, 0.3241], ["H", 0.3333, 0.5, 0.3241], ["H", 0.5, 0.8333, 0.3241], ["H", 0.6667, 0.6667, 0.3241], ["H", 0.6667, 0.1667, 0.3241], ["H", 0.8333, 0.5, 0.3241], ["H", 0.0, 0.8333, 0.3241], ["H", 1.0, 0.3333, 0.3241], ["Ga", 0.984, 0.4798, 0.0003], ["Ga", 0.1696, 0.8431, 0.9983], ["Ga", 0.987, 0.9944, 0.9974], ["Ga", 0.1755, 0.329, 0.998], ["Ga", 0.3202, 0.6619, 0.9997], ["Ga", 0.3337, 0.1635, 0.0075], ["Ga", 0.5086, 0.5124, 0.9993], ["Ga", 0.6687, 0.8354, 0.0056], ["Ga", 0.5146, 0.0005, 0.9985], ["Ga", 0.6599, 0.3326, 0.997], ["Ga", 0.8427, 0.665, 0.9974], ["Ga", 0.8414, 0.1903, 0.9993], ["N", 0.1528, 0.6642, 0.0118], ["N", 0.3453, 0.0006, 0.0133], ["N", 0.161, 0.1565, 0.0126], ["N", 0.3361, 0.5022, 0.0123], ["N", 0.4953, 0.8266, 0.013], ["N", 0.4975, 0.3387, 0.013], ["N", 0.6795, 0.6733, 0.0134], ["N", 0.8302, 0.0118, 0.0125], ["N", 0.6679, 0.1721, 0.0127], ["N", 0.8258, 0.4938, 0.0128], ["N", 0.0004, 0.8359, 0.0122], ["N", 0.0156, 0.3346, 0.0145], ["Ga", 0.1635, 0.666, 0.0516], ["Ga", 0.3348, 0.9977, 0.053], ["Ga", 0.1635, 0.1656, 0.0526], ["Ga", 0.3333, 0.5, 0.0517], ["Ga", 0.4979, 0.8322, 0.0528], ["Ga", 0.5023, 0.3362, 0.0528], ["Ga", 0.6691, 0.6664, 0.0528], ["Ga", 0.8347, 0.0036, 0.0525], ["Ga", 0.6668, 0.1679, 0.052], ["Ga", 0.8321, 0.4994, 0.052], ["Ga", 0.9996, 0.8333, 0.0515], ["Ga", 0.0025, 0.3339, 0.053], ["N", 0.0, 0.5, 0.0655], ["N", 0.1667, 0.8333, 0.0655], ["N", 0.0, 0.0, 0.0655], ["N", 0.1667, 0.3333, 0.0655], ["N", 0.3333, 0.6667, 0.0655], ["N", 0.3333, 0.1667, 0.0655], ["N", 0.5, 0.5, 0.0655], ["N", 0.6667, 0.8333, 0.0655], ["N", 0.5, 0.0, 0.0655], ["N", 0.6667, 0.3333, 0.0655], ["N", 0.8333, 0.6667, 0.0655], ["N", 0.8333, 0.1667, 0.0655], ["Ga", 0.0, 0.5, 0.1052], ["Ga", 0.1667, 0.8333, 0.1052], ["Ga", 0.0, 0.0, 0.1052], ["Ga", 0.1667, 0.3333, 0.1052], ["Ga", 0.3333, 0.6667, 0.1052], ["Ga", 0.3333, 0.1667, 0.1052], ["Ga", 0.5, 0.5, 0.1052], ["Ga", 0.6667, 0.8333, 0.1052], ["Ga", 0.5, 0.0, 0.1052], ["Ga", 0.6667, 0.3333, 0.1052], ["Ga", 0.8333, 0.6667, 0.1052], ["Ga", 0.8333, 0.1667, 0.1052], ["N", 0.1667, 0.6667, 0.1181], ["N", 0.3333, 1.0, 0.1181], ["N", 0.1667, 0.1667, 0.1181], ["N", 0.3333, 0.5, 0.1181], ["N", 0.5, 0.8333, 0.1181], ["N", 0.5, 0.3333, 0.1181], ["N", 0.6667, 0.6667, 0.1181], ["N", 0.8333, 1.0, 0.1181], ["N", 0.6667, 0.1667, 0.1181], ["N", 0.8333, 0.5, 0.1181], ["N", 0.0, 0.8333, 0.1181], ["N", 1.0, 0.3333, 0.1181], ["Ga", 0.1667, 0.6667, 0.1578], ["Ga", 0.3333, 1.0, 0.1578], ["Ga", 0.1667, 0.1667, 0.1578], ["Ga", 0.3333, 0.5, 0.1578], ["Ga", 0.5, 0.8333, 0.1578], ["Ga", 0.5, 0.3333, 0.1578], ["Ga", 0.6667, 0.6667, 0.1578], ["Ga", 0.8333, 1.0, 0.1578], ["Ga", 0.6667, 0.1667, 0.1578], ["Ga", 0.8333, 0.5, 0.1578], ["Ga", 0.0, 0.8333, 0.1578], ["Ga", 1.0, 0.3333, 0.1578], ["N", 0.0, 0.5, 0.1707], ["N", 0.1667, 0.8333, 0.1707], ["N", 0.0, 0.0, 0.1707], ["N", 0.1667, 0.3333, 0.1707], ["N", 0.3333, 0.6667, 0.1707], ["N", 0.3333, 0.1667, 0.1707], ["N", 0.5, 0.5, 0.1707], ["N", 0.6667, 0.8333, 0.1707], ["N", 0.5, 0.0, 0.1707], ["N", 0.6667, 0.3333, 0.1707], ["N", 0.8333, 0.6667, 0.1707], ["N", 0.8333, 0.1667, 0.1707], ["Ga", 0.0, 0.5, 0.2104], ["Ga", 0.1667, 0.8333, 0.2104], ["Ga", 0.0, 0.0, 0.2104], ["Ga", 0.1667, 0.3333, 0.2104], ["Ga", 0.3333, 0.6667, 0.2104], ["Ga", 0.3333, 0.1667, 0.2104], ["Ga", 0.5, 0.5, 0.2104], ["Ga", 0.6667, 0.8333, 0.2104], ["Ga", 0.5, 0.0, 0.2104], ["Ga", 0.6667, 0.3333, 0.2104], ["Ga", 0.8333, 0.6667, 0.2104], ["Ga", 0.8333, 0.1667, 0.2104], ["N", 0.1667, 0.6667, 0.2233], ["N", 0.3333, 1.0, 0.2233], ["N", 0.1667, 0.1667, 0.2233], ["N", 0.3333, 0.5, 0.2233], ["N", 0.5, 0.8333, 0.2233], ["N", 0.5, 0.3333, 0.2233], ["N", 0.6667, 0.6667, 0.2233], ["N", 0.8333, 1.0, 0.2233], ["N", 0.6667, 0.1667, 0.2233], ["N", 0.8333, 0.5, 0.2233], ["N", 0.0, 0.8333, 0.2233], ["N", 1.0, 0.3333, 0.2233], ["H", 0.3333, 1.0, 0.244], ["H", 0.1667, 0.1667, 0.244], ["H", 0.3333, 0.5, 0.244], ["H", 0.5, 0.8333, 0.244], ["H", 0.6667, 0.6667, 0.244], ["H", 0.6667, 0.1667, 0.244], ["H", 0.8333, 0.5, 0.244], ["H", 0.0, 0.8333, 0.244], ["H", 1.0, 0.3333, 0.244], ["O", 0.3408, 0.0866, 0.6609], ["Sr", 0.3388, 0.1814, 0.9389], ["Sr", 0.5155, 0.8369, 0.6393], ["O", 0.1308, 0.0577, 0.9097], ["Sr", 0.1725, 0.1447, 0.6911], ["O", 0.1341, 0.76, 0.9155], ["Sr", 0.9761, 0.8644, 0.8045], ["O", 0.2573, 0.7097, 0.6609], ["O", 0.266, 0.3891, 0.6667], ["O", 0.5279, 0.7161, 0.7604], ["O", 0.9989, 0.0897, 0.7887], ["Sr", 0.4693, 0.6104, 0.8109], ["O", 0.1813, 0.5862, 0.7275], ["O", 0.6882, 0.9297, 0.8389], ["Sr", 0.0099, 0.5219, 0.9327], ["Sr", 0.4085, 0.3348, 0.8641], ["O", 0.6751, 0.392, 0.7682], ["Sr", 0.7506, 0.7703, 0.8594], ["Sr", 0.7051, 0.8942, 0.9309], ["Sm", 0.6457, 0.4302, 0.7015], ["Sr", 0.7892, 0.3001, 0.8655], ["O", 0.9107, 0.0716, 0.6957], ["Sm", 0.8505, 0.4859, 0.633], ["O", 0.484, 0.9323, 0.7913], ["O", 0.1615, 0.3403, 0.606], ["O", 0.9873, 0.0452, 0.6023], ["Sm", 0.9087, 0.8309, 0.6198], ["O", 0.7815, 0.1228, 0.7469], ["O", 0.1632, 0.2965, 0.8627], ["Sm", 0.3515, 0.5167, 0.9403], ["O", 0.497, 0.4765, 0.7227], ["Sm", 0.9705, 0.1078, 0.7443], ["Sr", 0.8793, 0.8124, 0.6888], ["Sm", 0.3362, 0.6175, 0.8787], ["O", 0.4964, 0.5835, 0.8585], ["O", 0.4533, 0.7372, 0.9152], ["Sm", 0.6772, 0.1971, 0.9336], ["O", 0.4506, 0.8989, 0.7289], ["Sr", 0.0856, 0.851, 0.7424], ["O", 0.9534, 0.6982, 0.6531], ["Sr", 0.1939, 0.9133, 0.8774], ["O", 0.1689, 0.4601, 0.9099], ["Sr", 0.0999, 0.6513, 0.827], ["Sr", 0.6983, 0.6293, 0.7574], ["O", 0.9158, 0.9544, 0.9631], ["Sm", 0.5393, 0.1744, 0.6339], ["O", 0.1454, 0.8533, 0.6957], ["O", 0.4029, 0.2206, 0.6034], ["O", 0.0303, 0.5214, 0.6061], ["Sr", 0.3743, 0.2993, 0.7594], ["Sm", 0.3093, 0.4903, 0.7089], ["Sm", 0.0645, 0.2223, 0.9024], ["O", 0.7272, 0.6961, 0.8052], ["O", 0.4575, 0.0688, 0.9168], ["Sm", 0.1798, 0.501, 0.6357], ["O", 0.6559, 0.0797, 0.6589], ["O", 0.7727, 0.6074, 0.6037], ["O", 0.7764, 0.405, 0.9105], ["Sr", 0.7149, 0.9332, 0.7922], ["O", 0.2062, 0.9188, 0.964], ["O", 0.8648, 0.5886, 0.7151], ["Sm", 0.3402, 0.7416, 0.7653], ["O", 0.6987, 0.8376, 0.6085], ["O", 0.4434, 0.4036, 0.9144], ["O", 0.2278, 0.5604, 0.7975], ["Sr", 0.9423, 0.4742, 0.7722], ["O", 0.1253, 0.8673, 0.6047], ["Sm", 0.3902, 0.0198, 0.7032], ["O", 0.2885, 0.0822, 0.7346], ["O", 0.5989, 0.3134, 0.9616], ["O", 0.6415, 0.7341, 0.6706], ["Sr", 0.5051, 0.9806, 0.8393], ["Sm", 0.0637, 0.6166, 0.6939], ["Sr", 0.2089, 0.18, 0.6274], ["O", 0.9686, 0.4216, 0.6651], ["O", 0.7143, 0.3066, 0.6038], ["Sm", 0.3483, 0.854, 0.936], ["O", 0.389, 0.3663, 0.8071], ["Sm", 0.6729, 0.5216, 0.9308], ["O", 0.8737, 0.6414, 0.9614], ["Sr", 0.8054, 0.2199, 0.6968], ["O", 0.8294, 0.143, 0.909], ["O", 0.0666, 0.723, 0.7812], ["Sr", 0.1406, 0.3082, 0.8147], ["Sr", 0.5801, 0.1346, 0.7595], ["O", 0.3003, 0.7737, 0.858], ["O", 0.4738, 0.9809, 0.6075], ["O", 0.5499, 0.5733, 0.9642], ["Sr", 0.5567, 0.5565, 0.6355], ["O", 0.787, 0.7451, 0.9123], ["O", 0.0282, 0.9811, 0.654], ["Sr", 0.6597, 0.4255, 0.815], ["O", 0.1834, 0.2929, 0.7299], ["O", 0.6363, 0.4048, 0.656], ["Sm", 0.1867, 0.8624, 0.6479], ["O", 0.8874, 0.427, 0.8223], ["Sr", 0.6414, 0.867, 0.7184], ["Sm", 0.0012, 0.8501, 0.9348], ["O", 0.5651, 0.2337, 0.8487], ["O", 0.0073, 0.8091, 0.8474], ["O", 0.5665, 0.9891, 0.9632], ["O", 0.8726, 0.8691, 0.7403], ["O", 0.2125, 0.3124, 0.9624], ["O", 0.8802, 0.332, 0.9708], ["Sr", 0.8707, 0.0876, 0.6437], ["O", 0.5957, 0.2189, 0.7116], ["O", 0.2802, 0.6538, 0.9637], ["O", 0.3713, 0.6402, 0.6081]]}, "definitions": "The barrier for holes is the channel's valence edge less the insulator's, and that for electrons is the insulator's conduction edge less the channel's. By our own rule, the glass's valence edge passes over one filled level for every 20 anions, which in oxides usually puts it 0.2 to 0.7 eV under the highest, and with nitrogen can put it further. Its conduction edge passes over up to as many empty levels that are spread over fewer than ten atoms.", "run_times": ["r²SCAN and HSE06 on the channel's crystal in our DFT code (4 atoms): 11 s on 16 vCPUs (Intel Xeon).", "melt, quench and vibrations of the glass with PET-MAD, 6 runs (99 atoms): 731 to 2,179 s each on 4 vCPUs (AMD EPYC, Intel Xeon).", "r²SCAN relaxation of the glass in our DFT code, 6 runs (99 atoms): 181 to 901 s each on 16 vCPUs (Intel Xeon).", "levels of the glass in our DFT code, once with HSE06 and twice with dielectric-dependent PBE0, 6 runs (99 atoms): 535 to 1,713 s each on 16 vCPUs (Intel Xeon).", "melt and quench of the insulator on the channel with PET-MAD, 10 runs (276 atoms): 466 to 3,354 s each on 16 vCPUs (AMD EPYC, Intel Xeon).", "r²SCAN relaxation of the stack in our DFT code, 10 runs (366 atoms): 627 to 1,033 s each on 16 vCPUs (Intel Xeon)."]}